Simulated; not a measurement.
{"formula": "ZrGa3", "space_group": "I4/mmm", "property": "Seebeck coefficient against doping and temperature", "of": {"carriers": "electrons"}, "method": {"name": "Boltzmann equation at a constant relaxation time, on HSE06's bands with spin–orbit coupling, as our own script fitted them to its levels and r²SCAN's", "program": "The DFT code and BoltzTraP2 26.3.1", "known_error": "In our tests on five undoped semimetals at 300 K, it had the wrong sign in two, and missed the measured coefficients by 8 to 79 μV/K, while it gave another, Fe₂VAl, a false gap of about 1 eV. In later tests with the DFT code on ScAs and WSi₂, whose bands overlap by over 1 eV, it had the right signs, and missed their small coefficients by up to 7 μV/K. Our only test on a doped crystal whose bands overlap by over 0.1 eV in r²SCAN was Cu₃SbSe₄, which is really a semiconductor, and there it missed measured coefficients by up to 370 μV/K."}, "notes": ["Each mass is that of one parabolic band with as many electrons and the same conductivity or Seebeck coefficient. Those are of the electrons alone, and count the undoped crystal's own among them. The Seebeck mass is null where no such band was found.", "The values without an axis are for grains of all orientations side by side.", "While one sign of carrier conducts, the coefficient depends on how the relaxation time changes with energy, and not on its length. The second set of values has scattering in proportion to the density of states, which in doped crystals missed measurements by more, nearly always falling short, and sometimes had the wrong sign. Among undoped semimetals it had the measured sign in CoSi, NbP, NbAs, TaAs and ScAs, but on r²SCAN's bands not in Fe₂VAl.", "Doping only moves the Fermi level in the static crystal's bands, which is crude at 10²¹ per cm³. Phonon drag and polarons are left out, and whether the crystal can be so doped or so heated isn't calculated."], "caution": "Some of these results are doubtful; see the notes after them.", "values": {"seebeck_coefficient_microvolt_per_K": null}, "structure": {"cell": {"a": 3.951, "c": 17.465}, "sites": [["Zr", "4e", 0, 0, 0.1184], ["Ga", "4c", 0, 0.5, 0], ["Ga", "4d", 0, 0.5, 0.25], ["Ga", "4e", 0, 0, 0.3767]], "relaxed_in": "r²SCAN", "starting_structure": "a calculated one from the Materials Project"}, "ground_state": {"method": "r²SCAN", "program": "dft", "energy_above_hull_meV_per_atom": 0, "magnetic_order": "none"}, "notes_on_the_results": {"notes": ["The interpolation misses further points by about 18 meV, which is more than our check allows. So the figures are only a guide, and aren't counted as this crystal's values.", "The bands are r²SCAN's, corrected by a fit to HSE06's own levels at 65 k-points. Near the edges the fit misses a point that is left out of it by about 8 meV, on average.", "The bands have an overlap of 2.61 eV, against an overlap of 2.28 eV in r²SCAN with spin–orbit coupling. A narrow gap or an overlap can change much with the method, and these results with it. HSE06 was made self-consistent on a thin k-mesh, which can widen a narrow gap by about 0.05 eV.", "Within 0.3 eV of their bottom, the conduction bands have minima at a point near k = (0.34, 0.33, 0.01) (4 valleys) and at the zone-boundary point k = (0.5, 0.5, 0.5) (2 valleys, 0.06 eV higher). Here k is in the reciprocal axes of the conventional cell. Valleys with a barrier of under 15 meV between them count as one.", "BoltzTraP2 interpolated the bands from 802 k-points that symmetry leaves distinct, and misses further points in and around the overlap by about 18 meV.", "If the real crystal has a gap, even HSE06 may leave it too narrow or closed, since the structure was relaxed without one, which can move the bonds that set it.", "The undoped crystal's own electrons and holes change the coefficient by 10 μV/K or more up to 10²¹ per cm³ at 300 K, up to 10²¹ at 600 K and up to 10²¹ at 900 K, and the second set's often at heavier doping and lower temperature too. Those values, of which some even have their sign reversed, hang on the overlap, and on giving electrons and holes the same relaxation time.", "The undoped values hang on the overlap, and the coefficient above all on the assumption that electrons and holes have the same relaxation time.", "The highest power factor is sought among the dopings of 10¹⁷ to 10²¹ per cm³ that give the coefficient the carriers' own sign, and leave the Fermi level within 0.5 eV of the overlap. At 900 K it is still rising at one of those limits. At 300 and 600 K there is no such doping. At 900 K its coefficient is under 100 μV/K in size, so the carriers' own conduction of heat would leave a poor thermoelectric."]}, "run_times": {"this_property": ["r²SCAN+SOC single point with band energies, 10 runs (8 atoms, 512 k-points): from 11 s (bands at 6 k-points) to 26 s (bands at 129 k-points) on 16 vCPUs (AMD EPYC), summing to 3.5 min.", "Gaussian-process model of a hybrid's correction to the bands, 4 runs: 1 to 2 s each on 4 vCPUs (Intel Xeon), summing to 5 s.", "HSE06+SOC single point with band energies, 3 runs (8 atoms, 25 k-points, light settings): from 47 s (bands at 18 k-points) to 63 s (bands at 23 k-points) on 16 vCPUs (AMD EPYC), summing to 2.7 min.", "BoltzTraP2, band interpolation and Boltzmann transport (8 atoms, 15 bands, 802 irreducible k-points): 33 s on 4 vCPUs (Intel Xeon).", "BoltzTraP2, band interpolation and search for valleys (8 atoms, 15 bands, 802 irreducible k-points): 25 s on 4 vCPUs (Intel Xeon).", "Together these used 1.7 vCPU-hours."]}}